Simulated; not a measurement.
{"film": "amorphous InGaZnO₄ (cooled at 3 K/ps)", "defect": "one H in an oxygen vacancy", "method": "Plane-wave PAW DFT in VASP 6.6.1, with the potentials In_d, Ga_d_GW, Zn, O and H, at 450 eV, in a periodic amorphous cell of about 72 metal atoms, made self-consistent at the one k-point (¼, ¼, ¼). Each run begins with a rough one in PBEsol, which in a charged cell gives a BRMIX warning, as it starts from neutral atoms. Every run is a single point at a structure that r²SCAN relaxed in our DFT code, in a cell that a learned potential had quenched. A defect's structure is a minimum from a search about one site. It needn't be the lowest there, nor its charge the stable one. The cell has one defect for about 100 O, and a uniform background cancels any charge. Its O are matched to the perfect film's by the least movement, which also names any vacant site, and a distance from the defect is from the nearest of that site and its H. r²SCAN and LAK are meta-GGAs, and HSE06 is a screened hybrid. A shift is a core electron's binding energy, as XPS sees it, less its element's mean in the perfect cell. An initial-state shift has no hole, and is that of the depth of r²SCAN's 1s level, for the metals too. A shift with the hole comes from the cost in total energy of taking an electron from one atom's O 1s, In 3d, Ga 2p or Zn 2p shell and out of the cell, while the valence electrons relax, without spin, and the atoms and the other core electrons are held. That cost less the 1s level's depth is set against its mean over eight O, or two atoms of that metal, drawn at random from the perfect cell, and the difference is added to the initial-state shift. A defect's cell is aligned with the perfect one on the levels of the half of the atoms that lie furthest from the defect. The atoms described are any hydroxyl's O, the nearest metal to any H on metal and, where electrons are trapped, the nearby metal or pair of metals whose spheres gain most s electrons in r²SCAN. Beside an H, those must also match the metals that hold the electrons in our DFT code. If that leaves no O or no metal, the most changed one is added, which is that within 4 Å whose 1s level the defect moves most, up or down. In, Ga and Zn count as bonded to O within 2.65, 2.35 and 2.5 Å, and to H within 2.45, 2.2 and 2.25, and H to O within 1.3.", "film's_making": "The film is modelled by 8 cubic, periodic and stoichiometric cells of 168 atoms, with no surface and no hydrogen of their own. A learned potential cooled each from a melt, at 3 K/ps from 1,900 to 700 K, at no pressure. r²SCAN relaxed the cells to zero pressure, though a cube keeps a shear stress of about 1 GPa, and aged them: it put a vacancy (neutral, and +2) or a proton at each O, or a hydride beside each metal atom, relaxed, undid that and relaxed again, and kept any form that was over 0.04 eV lower with no O–O or metal–metal bond. A wider search can still find lower ones. A sputtered or ALD film isn't made so, and its structure may differ.", "known_errors": "An initial-state shift can have the wrong sign beside a defect: in our first 450 or so defects, r²SCAN's hole added 0.4 to 1.0 eV at a hydroxyl, and took 0.3 to 1.0 eV from a metal with trapped electrons, 0.2 ± 0.1 from a hydride's metal and 0.1 ± 0.2 from an O beside a vacancy. Beside a charged defect that was alone, with no free carriers, the shifts would be roughly 0.2 eV higher for each positive charge and lower for each negative one, which can be 100% of them, and that isn't added. The few drawn atoms leave the zero of the shifts with a hole unsure by about 0.04 eV, or 8% of a shift of 0.5 eV. In five defects' cells, a cutoff of 600 eV or four k-points moved r²SCAN's shifts by at most 0.01 eV, or 2% of their mean size. Between gases, such shifts were within about 5% of those of PySCF with all electrons, though each metal had only two or three gases. No larger cell was tried, and no second code has repeated a film.", "lab_check": "Against hydroxyls' measured O 1s shifts in eight crystalline hydroxides and oxyhydroxides, r²SCAN's were 14% (0.16 eV) off on average, mostly too small, which passes our bar of 25%. LAK's and HSE06's were 12% off. In amorphous InGaZnO₄, ZnGa₂O₄ and ZnAl₂O₄, seven separations of O 1s from a metal's line, less the same in that metal's own oxide, were 92% (0.23 eV) off in r²SCAN, which misses that bar, though the sources themselves scatter by 0.1 to 0.3 eV. The shifts of metal–metal bonds in GaSe and InSe had the right sign and were 33% too small, but are too few for a test. No shift at a vacancy or a hydride was checked.", "series": "XPS shifts: single H atoms in oxygen vacancies in amorphous InGaZnO₄ (cooled at 3 K/ps)", "cell": {"name": "cell 1, site 100", "atoms_with_no_defect": "In24 Ga24 Zn24 O96", "side_Å": 12.86, "film's_density_g/cm³": 5.88}, "charge": "+1", "hydrogen_is": "H on metal", "metals_about_the_vacant_site_in_the_perfect_film": "Ga3", "atoms_within_4_Å_of_the_defect_or_described_below,_by_their_numbers_in_this_cell,_xyz_in_Å": "the vacant site: 0.83 1.59 0.46; H 167: 0.00 0.00 0.00; O 129: 2.09 1.40 1.28; Ga 45: 1.78 1.22 -0.76; O 91: 0.79 2.87 -0.76; In 6: -0.29 -1.08 -1.47; Ga 24: -0.44 3.30 0.74; O 137: 0.71 0.70 -2.32; Zn 68: -0.97 -0.80 2.21; O 138: 0.87 -1.51 1.93; O 120: 2.60 -0.55 -0.29; Ga 46: 2.27 -0.42 1.55; Ga 47: 2.29 2.79 2.47; O 112: -2.36 -0.72 -1.49; O 131: -1.81 2.39 -0.42; Zn 56: -2.86 0.74 -0.21; O 126: 1.09 4.11 2.04; O 85: -2.56 0.09 1.60; O 81: -1.16 2.93 2.41; O 110: 0.11 -3.04 -0.80; O 136: 3.22 2.07 -1.67; In 12: -0.78 2.31 -2.37; In 17: 1.23 -3.42 0.88; O 115: -0.49 5.12 0.06; O 124: 1.53 2.27 4.14; In 10: 2.48 4.17 -1.84", "about_this_form": ["The film doesn't go back once this defect is undone, so its changes include a lasting rearrangement."], "atoms": [{"line": "O 1s of atom 137", "is": "the most changed O within 4 Å", "neighbours_(and_how_many_O_each_metal_has)": "Ga at 1.96 Å (5 O), In at 2.16 Å (5 O), In at 2.19 Å (6 O), In at 2.21 Å (4 O)", "from_the_defect_Å": 2.52, "in_the_perfect_film": "Ga at 1.90 Å (5 O), In at 2.13 Å (4 O), In at 2.23 Å (5 O), In at 2.23 Å (6 O)", "moved_from_there_Å": 0.14, "initial-state_shift_in_r²SCAN_eV": 0.23, "of_which_the_change_from_the_perfect_film_eV": -0.64, "shift_with_the_hole_eV": {"r²SCAN": -0.02, "LAK": -0.02, "HSE06": 0.02}}, {"line": "In 3d of atom 6", "is": "the nearest metal to an H on metal", "neighbours": "O at 2.10, 2.10, 2.21 and 2.21 Å; H at 1.85 Å; nearest metal Ga at 3.18 Å", "from_the_defect_Å": 1.85, "in_the_perfect_film": "O at 2.06, 2.07, 2.11 and 2.13 Å; nearest metal Ga at 3.15 Å", "moved_from_there_Å": 0.31, "initial-state_shift_in_r²SCAN_eV": 0.06, "of_which_the_change_from_the_perfect_film_eV": -0.6, "shift_with_the_hole_eV": {"r²SCAN": -0.14, "LAK": -0.16, "HSE06": -0.17}}], "other_atoms_within_4_Å": {"columns": "the atom (and its neighbours), its distance from the defect in Å, its initial-state shift in r²SCAN, and the change in that from the perfect film, in eV", "rows": ["O 129 (Ga3, was Ga2Zn) 1.52 0.51 0.27", "Ga 45 (5 O) 1.60 0.38 0.06", "O 91 (In2Ga2) 1.77 0.03 0.51", "Ga 24 (5 O) 2.14 0.14 0.05", "Zn 68 (4 O) 2.55 -0.45 0.13", "O 138 (InGa2Zn, was InGaZn) 2.60 0.10 -0.07", "O 120 (Ga3) 2.68 0.27 0.06", "Ga 46 (4 O) 2.71 0.15 0.10", "Ga 47 (4 O) 2.76 0.01 0.05", "O 112 (InZn3) 2.88 -0.09 -0.35", "O 131 (InGaZn2) 2.90 -0.03 -0.19", "Zn 56 (4 O) 2.96 -0.26 -0.08", "O 126 (InGa2Zn) 2.99 -0.15 -0.08", "O 85 (GaZn2) 3.02 -0.17 0.10", "O 81 (In2Ga) 3.09 -0.81 0.05", "O 110 (In2Zn) 3.14 -0.23 -0.36", "O 136 (InGa2, was In2Ga2) 3.24 0.43 -0.29", "In 12 (6 O) 3.33 -0.10 0.15", "In 17 (5 O) 3.74 0.22 -0.28", "O 115 (InGa2Zn) 3.79 0.24 -0.15", "O 124 (InGaZn2) 3.80 0.42 0.16", "In 10 (5 O) 3.83 -0.06 -0.07"]}, "initial-state_shifts_in_r²SCAN_of_the_cell's_95_O": {"mean_change_from_the_perfect_film_of_the_14_within_4_Å_eV": -0.07, "greatest_eV": {"here": 0.79, "at_the_same_sites_in_the_perfect_film": 0.87}, "number_over_+0.8_eV": {"here": 0, "at_the_same_sites_in_the_perfect_film": 1}}, "rough_addition_to_the_shifts_beside_the_defect_if_it_were_alone,_with_no_background_or_free_carriers,_as_a_point_charge_in_the_film's_calculated_static_permittivity_eV": 0.2, "mean_seconds_for_one_hole_on_16_vCPUs,_with_the_last_two_starting_from_r²SCAN's_orbitals": {"the start in PBEsol": 286, "r²SCAN": 651, "LAK": 662, "HSE06": 3209}, "run_times": ["r²SCAN ground state, with core levels and field gradients, in VASP, 2 runs (168 atoms): 471 to 1,268 s each on 16 vCPUs (Intel Xeon).", "single points with a core hole in r²SCAN, then LAK, then HSE06, in VASP, 2 runs (168 atoms): 3,826 to 5,791 s each on 16 vCPUs (AMD EPYC, Intel Xeon).", "LAK ground state, with core levels and field gradients, in VASP (168 atoms): 826 s on 16 vCPUs (AMD EPYC).", "HSE06 ground state, with core levels and field gradients, in VASP (168 atoms): 2,436 s on 16 vCPUs (Intel Xeon)."]}